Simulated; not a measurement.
{"formula": "Y3ScIn2", "space_group": "Cmmm", "property": "magnetic ground state among collinear orders", "method": {"name": "r²SCAN", "program": "dft", "known_error": "On metals with no moment on V to Ni or in an f shell in our tests, it told rightly whether a magnet has a net moment or is an antiferromagnet in 4 of 7, gave moments to 7 of 18 that have no magnetic order, and made weak magnets' moments several times too large. Its competing phases and elements may have used any of our builds. Put on one zero, their energies agreed within 0.13 meV per atom in nine of ten, but about one magnetic run in fifty ended in another state."}, "notes": ["The moments are spins alone, and a site's is that within a sphere whose radius is about 0.4 of its atom's shortest bond."], "caution": "Some of these results are doubtful; see the notes after them.", "values": {"magnetic_order": "antiferromagnetic", "kind_of_order_is_decided_in_this_method": true, "net_moment_μB_per_formula_unit": 0.0, "site_moments_μB": {"Sc": [0.28, -0.28]}, "list_of_orders": [{"order": "the ground state's order (spins opposed in all of the Sc–Sc pairs at 4.32 Å and all at 8.11 Å)", "energy_meV_per_magnetic_atom": -7.0}, {"order": "spins opposed in all of the Sc–Sc pairs at 4.32 Å and none at 8.11 Å", "energy_meV_per_magnetic_atom": -3.4}, {"order": "no moments", "energy_meV_per_magnetic_atom": 0}]}, "structure": {"cell": {"a": 4.893, "b": 15.467, "c": 4.321}, "sites": [["Y", "2a", 0, 0, 0], ["Y", "4i", 0, 0.3269, 0], ["Sc", "2c", 0.5, 0, 0.5], ["In", "4j", 0, 0.1496, 0.5]], "relaxed_in": "r²SCAN", "starting_structure": "a calculated one from the Alexandria database"}, "ground_state": {"method": "r²SCAN", "program": "dft", "energy_above_hull_meV_per_atom": 72}, "notes_on_the_results": {"notes": ["By their coarse meshes of k-points, the list's energies can be several meV off.", "Spins are opposed in all of the Sc–Sc pairs at 4.32 Å and in none at 4.89 Å. DFT often gives a metal weak moments that the real one lacks, so this one's may not be real.", "This is the lowest state found from 12 collinear starts. The list's distances and energies, per Sc, are from rougher runs with fewer k-points, on one structure close to the final one. With the two compared states relaxed and with the full k-points, this state lies 35 meV per Sc below parallel spins.", "This order's structure is far from that of the state with which it's compared, and no relaxation from it ended with parallel spins, so their difference needn't be a coupling of the spins."]}}